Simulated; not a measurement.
{"title": "A matched pair for the selective deposition of Al₂O₃: Al(iBu)₃, with SiMe₃(NMe₂) as the inhibitor, on W(110) and on Si₃N₄", "precursor": "Al(iBu)₃ [triisobutylaluminium]", "inhibitor": "SiMe₃(NMe₂) [(dimethylamino)trimethylsilane]", "co-reactant": "H₂O [water]", "series": ["Selective deposition: each precursor, after SiMe₃(NMe₂) [(dimethylamino)trimethylsilane], on two surfaces. The first is bare W(110), and the second is amorphous Si₃N₄ with 4.3 NH₂ and 4.3 NH per nm²"], "method": "Plane-wave PAW DFT, on periodic slabs. Learned potentials quenched any glass and proposed the poses and paths, and r²SCAN+rVV10 refined the lowest, so it gives the structures, bond lengths and charges. The other functionals' energies are single points on those structures, with hybrids only where the slab has a gap. A lower pose or path may exist, and only a few sorts of first reaction were searched. On a layer those were up to three sorts at what is left of the surface, and one attack on the inhibitor.", "known_errors": "Such calculations failed our test of whether they predict a measured selectivity. A kinetic rule, which we fixed beforehand, turned their energies into a call of growth on one surface, on the other, or with no selectivity. It was right for 22 of 50 published cases (44%), where always saying “no selectivity” is right for 25. Of the 25 selective cases it got 6 and had 3 backwards, and it called 9 of the other 25 selective. Where all the functionals agreed it was right for 19 of 38. On 24 further cases it got 11, as does that same guess. This tests the slabs, the energies and that rule together, and says nothing of any one energy's accuracy. The simpler comparisons of rates that are given here weren't tested themselves, and neither they nor the methods' agreement should be read as a forecast of whether or where a film grows. Each surface is one small, ideal patch, which is taken to stay as it is. A rate is that of the most reactive site that was found, however scarce, so a face with few such sites can seem as reactive as one with many. Steps, grain boundaries, dirt, later reactions, the precursor's decomposition in the gas and the growth of nuclei are left out, so a ratio of first steps' rates isn't a film's selectivity. This method's transition states missed our check against measurements: r²SCAN+rVV10 put 18 of 19, mostly of small molecules on silicon and metals, lower against the gas than experiments do, and was off by 0.38 eV on average (76% of their mean size, or 3.7 decades in a rate at 250 °C), and rev-vdW-DF2 by 0.30 eV (59%). A second check judged r²SCAN+rVV10's mean errors by pass marks that we fixed beforehand. Its measurements are mostly of small molecules, and its desorptions mostly of weakly bound ones, near 200 K. The 55 free-energy barriers to desorption from metals were 22% off, mostly too high, which passes, but is no better than guessing one value for all (rev-vdW-DF2 was 30% off, mostly too low, and misses). Without Au and Ag r²SCAN+rVV10's error is 32%, which would miss. The 31 on bare oxides and graphite were 18% off, which passes (rev-vdW-DF2 was 29% off, and misses). The 20 prefactors of desorption were 1.5 decades off, mostly too high, which only just passes, but is no better than guessing one value for all. The 16 free-energy barriers to a first reaction on metals were 26% off, mostly too low, which misses (rev-vdW-DF2 was 26% off, mostly too low, and misses). The 14 free-energy barriers to a layer's decomposition on metals were 51% off, mostly too high, which misses, and is no better than guessing one value for all (rev-vdW-DF2 was 50% off, and misses). The worst was four times too high, in a perfect layer that left its fragments no free site, and 3 more layers gave no value. The 10 chances that a precursor reacts at a collision were 4.2 decades off, too high in 8, which misses, and is no better than guessing one value for all (rev-vdW-DF2 was 4.0 decades off, too high in 8, and misses). About half of those references are our estimates from the dose that saturates a face, whereas the calculation is for its best site. The 12 chances that H₂ or CH₄ reacts at a collision with a metal were 1.6 decades off, too high in 12, which passes (rev-vdW-DF2 was 1.0 decades off, too high in 10, and passes). The 43 full layers' densities were 27% off, which misses. On metals the outcome was right for 42 of 43 molecules that react on heating, and 18 of 27 that leave whole, which misses. Another 5 of its slowest cases hadn't ended. No rate was checked for a precursor of Mo, Ru or Hf, on a native oxide, or for any precursor on a layer. The Si₃N₄ slab isn't in its lowest form. The values here count from the slab as it was prepared, unless they say otherwise.", "definitions": "Energies are electronic ones, in eV, with no zero-point term. A binding energy, a top and a reaction energy count from the surface and the molecule apart, and are negative where they lie lower. A reaction's top is its highest saddle, or what stands in for one, and its products may lie higher still. Its barrier is that top above the whole molecule's bound state, as it's given. No barrier was searched between that state and the gas or a path's start, so the desorption barrier is taken as the binding's size. A reaction's values are those of the site where its path was followed, and its product may lie lower at another. A table of the fastest reaction's rates takes each method's own fastest at each temperature. But on a layer each reaction's way in from the gas was followed too, and gives the top where it's the harder step. A layer's loss counts from the intact layer, with any co-reactant apart. It's that of one of the better-held molecules, so a weaker one may go sooner, and the last ones later. A method that has no value for it is given r²SCAN+rVV10's in the fates. Those and the uptakes are a freshly dosed layer's, before any co-reactant. A star marks what is bound to the surface, and ·H a molecule or ligand that has taken up a hydrogen.", "rates": {"about": "Rates are by transition-state theory, from each named method's energies on r²SCAN+rVV10's structures, with a value for each temperature. The spread is the range of the methods' logarithms. rev-vdW-DF2 and optB88-vdW are close kin, so their agreement shows little. Gases are ideal, with their translation, rigid rotation, symmetry number and spin. Calculated vibrations are r²SCAN+rVV10's harmonic ones, of the whole molecule and of the surface's light atoms that it engages. A small imaginary one counts as real, and any under 50 cm⁻¹ is raised to that. Estimated vibrations come from a rule of ours, which turns a gas's rigid motions into soft vibrations and is fitted to calculated ones, so their prefactors are only typical ones. On 919 calculated states, most of them outside that fit, it misses the free energy's thermal part by 12% on average (about 13-fold in a rate at 280 °C), and by far more with bulky ligands, so it's shifted to match a like calculated state where there is one. For a bulky precursor that is bonded or reacting on an insulator's layer, that shift instead comes from fits of ours to how tightly its structure is held, made on about 4,000 calculated states. With each face left out in turn, they miss those states' thermal part by 5% on average (about threefold in a rate at 250 °C). They're less sure in the most crowded states, and at a top that is no saddle. On a conductor's layer the same fits are used, and are less sure, since they were made on insulators. They're corrected there by half of their mean miss on the clean face, for that precursor or else for others. Every site is taken to cover 0.2 nm², to match the calculated one, to ignore its neighbours and to trap each molecule that strikes it while it's empty. Desorption follows from that by detailed balance. “At once” marks a constant over kT/h, about 10¹³ s⁻¹, where this theory fails and no spread is given. A reaction's rate is how fast an unreacted site is converted for good, if that were its only reaction. A product can fall back until its by-product leaves, or until a further step uses it up, which is assumed to take a second. Only the time that a site spends unreacted is counted, so a rate can exceed that step's. A layer's group that leaves as a molecule counts as lost only once it's in the gas. An H atom that splits off an arriving molecule on a metal is assumed not to return. The rate includes the wait for a molecule, so it can't exceed the collisions, and methods that all reach that limit may still differ on the barrier. Tunnelling, other conformers and a weakly bound molecule's free gliding are left out, so the spread isn't the whole error. These are single steps on an ideal face, and not rates of growth.", "celsius": [150, 250, 350], "pressures_Pa": {"precursor": 10, "inhibitor": 100, "co-reactant": 100}}, "surfaces": {"W(110)": {"is": "bare W(110)", "work_function_eV": {"r²SCAN+rVV10": 4.99}}, "Si₃N₄": {"is": "amorphous Si₃N₄ with 4.3 NH₂ and 4.3 NH per nm²", "note": "This is one patch of 1.2 nm² of one glass, whose sites differ from each other and from other patches'. Its top has tetrahedra that share an edge, which may be unusually reactive.", "slab's_band_edges_from_the_vacuum_eV": {"r²SCAN+rVV10": {"highest_filled": -4.53, "lowest_empty": -0.76}, "HSE06-D3(BJ)": {"highest_filled": -5.15, "lowest_empty": -0.75}}}}, "precursor_on_the_clean_surfaces": {"W(110)": {"cell": "1.48 nm², 84 atoms before the gas, 3×3 k-points and 510 eV", "whole_molecule": {"held_by": "3 bonds between its Al and the face's W and 3 bonds between its C and the face's W", "shortest_distances_Å": {"its Al to the face's W": 2.71, "its C to the face's W": 2.57}, "its_most_stretched_bond": "C–H, by 5%", "bader_charge_of_the_bound_molecule_e": -0.1, "binding_energy_eV": {"r²SCAN+rVV10": -3.1, "rev-vdW-DF2": -2.59, "optB88-vdW": -2.54, "spread": "0.56 eV (18%)"}, "vibrations": "calculated", "desorption": {"log10_prefactor_per_second_at_250_C": 21.2, "log10_rate_constant_per_second": {"r²SCAN+rVV10": [-16.5, -9.2, -4.4], "rev-vdW-DF2": [-10.4, -4.4, -0.3], "optB88-vdW": [-9.8, -3.8, 0.2], "spread": [6.7, 5.4, 4.6]}}}, "fastest_reaction_by_r²SCAN+rVV10_at_250_C": {"equation": "Al(iBu)₃ → C₁₂H₂₆Al* + H*, by C–H scission", "doubts": ["Some of these results are doubtful; see the notes after them."], "sort": "scission of one of its C–H bonds", "lengths_at_its_top_Å": {"C–H, parting": 1.62}, "reaction_energy_eV": {"r²SCAN+rVV10": -4.13, "rev-vdW-DF2": -3.55, "optB88-vdW": -3.4, "spread": "0.73 eV (18%)"}, "vibrations": "calculated and estimated", "log10_prefactor_per_second_at_250_C": 13.5, "notes_on_the_results": {"doubts": ["Its reaction energy is that of a lower form of the product, to which no way was calculated."]}}, "other_reactions": [{"equation": "Al(iBu)₃ → Al(iBu)₂* + iBu*", "r²SCAN+rVV10": {"reaction_energy_eV": -3.81}}]}, "Si₃N₄": {"cell": "2.33 nm², 210 atoms before the gas, 1×1 k-points and 510 eV", "whole_molecule": {"held_by": "1 bond between its Al and the face's N", "shortest_distances_Å": {"its Al to the face's N": 2.02}, "bader_charge_of_the_bound_molecule_e": -0.02, "binding_energy_eV": {"r²SCAN+rVV10": -1.98, "rev-vdW-DF2": -1.78, "optB88-vdW": -2.12, "HSE06-D3(BJ)": -2.15, "ωB97M-V": -2.09, "spread": "0.37 eV (19%)"}, "vibrations": "calculated", "desorption": {"log10_prefactor_per_second_at_250_C": 20.0, "log10_rate_constant_per_second": {"r²SCAN+rVV10": [-2.4, 1.9, 4.8], "rev-vdW-DF2": [0.0, 3.8, 6.4], "optB88-vdW": [-4.1, 0.5, 3.7], "HSE06-D3(BJ)": [-4.5, 0.2, 3.4], "ωB97M-V": [-3.7, 0.9, 3.9], "spread": [4.5, 3.6, 3.0]}}}, "fastest_reaction_by_r²SCAN+rVV10_at_250_C": {"equation": "N–H* + Al(iBu)₃ → N–Al(iBu)₂* + isobutane", "doubts": ["Some of these results are doubtful; see the notes after them."], "sort": "exchange of its iBu with the face's N–H", "lengths_at_its_top_Å": {"N–H, parting": 1.44, "H–N, forming": 1.24, "N–Al, forming": 1.97}, "reaction_energy_with_the_by_product_in_the_gas_eV": {"r²SCAN+rVV10": -2.49, "rev-vdW-DF2": -2.29, "optB88-vdW": -2.5, "HSE06-D3(BJ)": -2.59, "ωB97M-V": -2.5, "spread": "0.30 eV (12%)"}, "the_same_with_the_product_settled_to_a_lower_form_which_the_rates_do_not_use_eV": {"r²SCAN+rVV10": -2.6, "rev-vdW-DF2": -2.4, "optB88-vdW": -2.63, "HSE06-D3(BJ)": -2.69, "ωB97M-V": -2.63, "spread": "0.29 eV (11%)"}, "desorption_barrier_of_the_by_product_eV": {"r²SCAN+rVV10": 0.41, "rev-vdW-DF2": 0.39, "optB88-vdW": 0.55, "HSE06-D3(BJ)": 0.48, "ωB97M-V": 0.47, "spread": "0.16 eV (39%)"}, "vibrations": "calculated", "log10_prefactor_per_second_at_250_C": 10.7, "notes_on_the_results": {"doubts": ["Its top is that of an earlier step, on the one way that DFT traced back from its path's start, and another way might be lower."]}}}}, "inhibitor_on_the_clean_surfaces": {"W(110)": {"cell": "1.13 nm², 64 atoms before the gas, 3×3 k-points and 510 eV", "whole_molecule": {"held_by": "1 bond between its N and the face's W", "shortest_distances_Å": {"its N to the face's W": 2.41}, "its_most_stretched_bond": "Si–N, by 6%", "bader_charge_of_the_bound_molecule_e": -0.08, "binding_energy_eV": {"r²SCAN+rVV10": -1.38, "rev-vdW-DF2": -1.11, "optB88-vdW": -1.14, "spread": "0.27 eV (20%)"}, "vibrations": "calculated", "desorption": {"log10_prefactor_per_second_at_250_C": 19.1, "log10_rate_constant_per_second": {"r²SCAN+rVV10": [3.1, 6.2, 8.3], "rev-vdW-DF2": [6.4, 8.8, 10.5], "optB88-vdW": [6.1, 8.6, 10.2], "spread": [3.3, 2.6, 2.2]}}}, "fastest_reaction_by_r²SCAN+rVV10_at_250_C": {"equation": "SiMe₃(NMe₂) → C₅H₁₄NSi* + H*, by C–H scission", "doubts": ["Some of these results are doubtful; see the notes after them."], "sort": "scission of one of its C–H bonds", "lengths_at_its_top_Å": {"C–H, parting": 1.39}, "bader_charge_of_the_gas's_atoms_at_its_end_e": -1.13, "reaction_energy_eV": {"r²SCAN+rVV10": -2.61, "rev-vdW-DF2": -2.16, "optB88-vdW": -2.03, "spread": "0.58 eV (22%)"}, "vibrations": "calculated", "log10_prefactor_per_second_at_250_C": 12.1, "notes_on_the_results": {"doubts": ["Its reaction energy is that of a lower form of the product, to which no way was calculated."]}}, "other_reactions": [{"equation": "SiMe₃(NMe₂) → SiMe₃* + NMe₂*", "doubts": ["Some of these results are doubtful; see the notes after them."], "r²SCAN+rVV10": {"reaction_energy_eV": -2.57}, "notes_on_the_results": {"doubts": ["No path was found.", "On its path the molecule comes near its periodic image, so the values include that contact."]}}]}, "Si₃N₄": {"whole_molecule": {"held_by": "1 hydrogen bond between its N and the face's H", "shortest_distances_Å": {"its N to the face's H": 2.12}, "bader_charge_of_the_bound_molecule_e": 0.01, "binding_energy_eV": {"r²SCAN+rVV10": -0.71, "rev-vdW-DF2": -0.63, "optB88-vdW": -0.85, "HSE06-D3(BJ)": -0.76, "ωB97M-V": -0.79, "spread": "0.22 eV (31%)"}, "vibrations": "calculated", "desorption": {"log10_prefactor_per_second_at_250_C": 17.7, "log10_rate_constant_per_second": {"r²SCAN+rVV10": [10.6, 12.0, 12.9], "rev-vdW-DF2": [11.5, 12.8, "at once"], "optB88-vdW": [9.0, 10.7, 11.8], "HSE06-D3(BJ)": [10.0, 11.5, 12.5], "ωB97M-V": [9.7, 11.3, 12.3], "spread": [2.5, 2.1, null]}}}, "fastest_reaction_by_r²SCAN+rVV10_at_250_C": {"equation": "N–H* + SiMe₃(NMe₂) → N–SiMe₃* + HNMe₂", "sort": "exchange of its NMe₂ with the face's N–H", "lengths_at_its_top_Å": {"N–H, parting": 1.58, "H–N, forming": 1.1, "Si–N, forming": 2.41}, "reaction_energy_with_the_by_product_in_the_gas_eV": {"r²SCAN+rVV10": -0.42, "rev-vdW-DF2": -0.34, "optB88-vdW": -0.43, "HSE06-D3(BJ)": -0.54, "ωB97M-V": -0.44, "spread": "0.20 eV (48%)"}, "desorption_barrier_of_the_by_product_eV": {"r²SCAN+rVV10": 0.5, "rev-vdW-DF2": 0.45, "optB88-vdW": 0.59, "HSE06-D3(BJ)": 0.53, "ωB97M-V": 0.55, "spread": "0.14 eV (28%)"}, "vibrations": "calculated", "log10_prefactor_per_second_at_250_C": 11.4}}}, "inhibitor_layers": {"W(110)": {"form": "a layer of SiC₅H₁₄N from SiMe₃(NMe₂), held by C–W and N–W bonds (SiMe₃(NMe₂) → SiC₅H₁₄N* + ½ H₂)", "molecules_in_the_cell": 3, "molecules_per_nm2": 2.0, "height_Å": 5.4, "bonds_to_the_face": {"Si–W": {"for_each_molecule": 0.3, "mean_Å": 3.18}, "C–W": {"for_each_molecule": 2.3, "mean_Å": 2.36}, "N–W": {"for_each_molecule": 1.0, "mean_Å": 2.4}}, "share_of_the_face_hidden_from_above": 0.84, "widest_opening_from_above_Å": 1.4, "widest_opening_with_one_missing_Å": 7.0, "energy_of_adding_the_first_eV": {"r²SCAN+rVV10": -1.63, "rev-vdW-DF2": -1.39, "optB88-vdW": -1.34, "spread": "0.29 eV (18%)"}, "loss_by_heat": {"equation": "C₅H₁₄NSi* → CH₂* + C₄H₁₂NSi*", "doubts": ["Only the scission of one of each molecule's Si–C bonds was searched. Its other bonds may part far sooner.", "Some of these results are doubtful; see the notes after them."], "reaction_energy_eV": {"r²SCAN+rVV10": -0.3, "rev-vdW-DF2": -0.24, "optB88-vdW": -0.12, "spread": "0.18 eV (60%)"}, "vibrations": "calculated and estimated", "log10_rate_of_crossing_its_top_per_molecule_per_second": {"r²SCAN+rVV10": [10.7, 11.0, 11.3], "rev-vdW-DF2": [10.5, 10.9, 11.1], "optB88-vdW": [9.7, 10.2, 10.6], "spread": [1.0, 0.8, 0.7]}, "notes_on_the_results": {"doubts": ["By r²SCAN+rVV10 at 250 °C its product mostly falls back, so its rate of crossing is an upper limit on its decomposing by this path.", "In C₅H₁₄NSi* → CH₂* + C₄H₁₂NSi* nothing was followed to the gas. Its products lie where the path ended, which may be far above their lowest places. So the molecule may decompose nearly as fast as it crosses that top."]}}, "loss_by_H₂O": {"equation": "C₅H₁₄NSi* + H₂O → SiMe₃(NMe₂) + OH*", "doubts": ["Some of these results are doubtful; see the notes after them."], "reaction_energy_with_the_by_product_in_the_gas_eV": {"r²SCAN+rVV10": 0.43, "rev-vdW-DF2": 0.32, "optB88-vdW": 0.3, "spread": "0.13 eV (30%)"}, "the_same_with_the_product_settled_to_a_lower_form_which_the_rates_do_not_use_eV": {"r²SCAN+rVV10": 0.1, "rev-vdW-DF2": 0.02, "optB88-vdW": 0.02, "spread": "0.08 eV (80%)"}, "vibrations": "calculated", "log10_rate_per_molecule_per_second": {"r²SCAN+rVV10": [-1.4, -0.8, -0.4], "rev-vdW-DF2": [-1.6, -1.0, -0.5], "optB88-vdW": [-0.6, -0.1, 0.2], "spread": [1.0, 0.9, 0.7]}, "notes_on_the_results": {"doubts": ["The layer is crowded, in that its weakest molecule gains 0.3 eV less than a lone one in r²SCAN+rVV10. Any one molecule's loss can relieve that, so a fast loss may only thin the layer."]}}}, "Si₃N₄": {"no_layer": "No layer was built, since by r²SCAN+rVV10 the whole molecule leaves within a second even at 100 °C, and no reaction that was found would leave a lasting product within an hour at 1 kPa and up to 400 °C."}}, "precursor_on_a_full_layer": {"W(110)": {"note": "These take the layer as given, though r²SCAN+rVV10 doesn't show it to stay at 150 or 250 or 350 °C.", "cell": "1.48 nm², with 147 atoms in the slab and its layer, 2×2 k-points and a cutoff of 510 eV", "whole_molecule": {"held_by": "no bond or hydrogen bond, going by distances", "shortest_distances_Å": {"its Al to an inhibitor's C": 2.63}, "height_of_its_Al_above_the_undisturbed_layer's_highest_heavy_atom_Å": 1.9, "bader_charge_of_the_bound_molecule_e": -0.01, "binding_energy_eV": {"r²SCAN+rVV10": -0.84, "rev-vdW-DF2": -0.73, "optB88-vdW": -1.05, "spread": "0.32 eV (38%)"}, "vibrations": "estimated", "desorption": {"log10_prefactor_per_second_at_250_C": 19.4, "log10_rate_constant_per_second": {"r²SCAN+rVV10": [10.7, 12.4, "at once"], "rev-vdW-DF2": [12.1, "at once", "at once"], "optB88-vdW": [8.2, 10.4, 11.8], "spread": [3.9, null, null]}}}, "fastest_reaction_by_r²SCAN+rVV10_at_250_C": {"equation": "Al(iBu)₃ → C₁₂H₂₆Al* + H*, by C–H scission", "doubts": ["Some of these results are doubtful; see the notes after them."], "sort": "scission of one of its C–H bonds", "lengths_at_its_top_Å": {"C–H, parting": 1.49}, "reaction_energy_eV": {"r²SCAN+rVV10": -0.3, "rev-vdW-DF2": -0.07, "optB88-vdW": -0.41, "spread": "0.34 eV (113%)"}, "vibrations": "estimated", "log10_prefactor_per_second_at_250_C": 11.3, "notes_on_the_results": {"doubts": ["By r²SCAN+rVV10 at 250 °C its H could return within a second, so its rate holds only if that H is carried off.", "The search moved inhibitors by up to 2.6 Å across the face, and the energies include that. No barrier to those moves was calculated, so the layer may block more than this shows."]}}, "other_reactions": [{"equation": "[C₅H₁₄NSi]* + Al(iBu)₃ → iBu* + [C₅H₁₄NSi]Al(iBu)₂*, where the inhibitor's group is in square brackets", "r²SCAN+rVV10": {"reaction_energy_eV": 0.57}}]}}, "precursor_on_a_layer_with_one_molecule_missing": {"W(110)": {"note": "These take the layer as given, though r²SCAN+rVV10 doesn't show it to stay at 150 or 250 or 350 °C.", "cell": "1.48 nm², with 126 atoms in the slab and its layer, 2×2 k-points and a cutoff of 510 eV", "not_searched": ["No further reaction was searched, since in the learned potential the precursor reacts freely with the face itself."], "whole_molecule": {"held_by": "bonding of its Al to the face's W and bonding of its C to the face's W", "shortest_distances_Å": {"its Al to the face's W": 2.75}, "height_of_its_Al_above_the_undisturbed_layer's_highest_heavy_atom_Å": -2.5, "binding_energy_eV": {"r²SCAN+rVV10": -2.02, "rev-vdW-DF2": -1.67, "optB88-vdW": -1.88, "spread": "0.35 eV (17%)"}, "vibrations": "estimated", "desorption": {"log10_prefactor_per_second_at_250_C": 22.5, "log10_rate_constant_per_second": {"r²SCAN+rVV10": [-0.9, 3.6, 6.6], "rev-vdW-DF2": [3.2, 6.9, 9.4], "optB88-vdW": [0.8, 4.9, 7.7], "spread": [4.1, 3.3, 2.8]}}}, "other_reactions": [{"equation": "Al(iBu)₃ → its products* (Al–C parted)", "doubts": ["Some of these results are doubtful; see the notes after them."], "r²SCAN+rVV10": {"reaction_energy_eV": -1.78}, "notes_on_the_results": {"doubts": ["No barrier was found.", "At 250 °C its product mostly falls back.", "That nothing hinders its way from the gas is the learned potential's finding alone."]}}]}}, "comparison": {"about": "These are calculated steps on ideal slabs, and no forecast of whether or where a film grows, even where the methods agree. A rule that we built on such steps called 22 of 50 published cases of selective deposition rightly (44%), where always saying “no selectivity” gets 25. What follows comes from the same states as the rates above. The precursor's uptake is how often an empty site gains it for at least a second. Where the bound molecule stays that long, every collision is assumed to count, less any that a calculated saddle before that state turns back. Otherwise it's the collisions times the chance of its likeliest reaction that leaves its central atom there. It has a range where a product can fall back or carry that atom off, or where the whole molecule, if it ignored its neighbours, would fill most sites but leaves within a second, as the further step that uses that state up takes a second or no time. Where r²SCAN+rVV10 has a by-product leave within that second, its calculated exit is the further step, and gives no range. By our own criterion the inhibitor stays where a lone molecule takes the layer's form within 100 s at 100 Pa, and then can't return to the gas within a second. A form that loses an H to a metal, or an acidic one to a bare metallic nitride's N or a metal's adsorbed O (whose hop to the metal is assumed), stays instead unless it's over 0.2 eV uphill in free energy, with that H adsorbed or gone as H₂ at 0.1 Pa, and always where we lack the H's energy. The layer is then taken to be complete, unless heat removes one of its molecules, or takes one over the top of a scission on a metal (other than a β hydrogen's), within a second, which may only thin it, and the precursor then has no rate. Nor has it where a form that wouldn't last crosses such a top, or loses one of two fragments other than H, sooner than it returns to the gas. Otherwise, where no form stays the surface is taken to be clean, though a few molecules may still break there, and where only another form does, whose layer wasn't calculated, the precursor has no rate. A layer is full by our own cut-off on what a further molecule gains, and a missing molecule's site is as it was before the inhibitor came. Further bonds, cross-links and reactions of a molecule's leftover ligands are left out, and only a few sorts of loss were searched. A form that has given off a by-product is assumed not to return, though on a hydroxylated oxide it might, by taking a neighbouring OH's proton.", "the_inhibitor's_fate": {"W(110)": {"note": "These leave out a possible way of decomposing, which wasn't searched.", "r²SCAN+rVV10": ["thins or decomposes", "thins or decomposes", "thins or decomposes"], "rev-vdW-DF2": ["thins or decomposes", "thins or decomposes", "thins or decomposes"], "optB88-vdW": ["thins or decomposes", "thins or decomposes", "thins or decomposes"]}, "Si₃N₄": {"r²SCAN+rVV10": ["reacts too slowly to stay", "reacts too slowly to stay", "reacts too slowly to stay"], "rev-vdW-DF2": ["reacts too slowly to stay", "reacts too slowly to stay", "reacts too slowly to stay"], "optB88-vdW": ["reacts too slowly to stay", "reacts too slowly to stay", "reacts too slowly to stay"], "HSE06-D3(BJ)": ["reacts too slowly to stay", "reacts too slowly to stay", "reacts too slowly to stay"], "ωB97M-V": ["reacts too slowly to stay", "reacts too slowly to stay", "reacts too slowly to stay"]}}, "log10_of_the_precursor's_uptake_on_W(110)_over_that_on_Si₃N₄": {"without the inhibitor": {"r²SCAN+rVV10": [0.0, "0.0 to 1.4", 2.6], "rev-vdW-DF2": [0.0, "0.0 to 3.5", 4.4], "optB88-vdW": [0.0, 0.9, "0.0 to 2.2"], "spread": [0.0, 2.6, 4.4]}}, "at_250_C": {"the inhibitor": "By r²SCAN+rVV10, on W(110) the inhibitor thins or decomposes, and on Si₃N₄ it reacts too slowly to stay. On W(110) heat breaks up a better-held molecule of the layer in very roughly 10^-11 s (C₅H₁₄NSi* → CH₂* + C₄H₁₂NSi*, -0.3 eV), though its fragments may rejoin. What that leaves can differ from the calculated gap. On W(110) H₂O removes a better-held molecule of the layer in about 10^1 s (C₅H₁₄NSi* + H₂O → SiMe₃(NMe₂) + OH*, +0.4 eV), which may only thin it, as it's crowded. What that leaves can differ from the calculated gap.", "without the inhibitor": "By r²SCAN+rVV10, on W(110) the precursor binds by 3.1 eV and stays, and is assumed to be taken up at every collision, which is an upper limit, as any barrier on its way in is left out. On Si₃N₄ the precursor is taken up by reacting (N–H* + Al(iBu)₃ → N–Al(iBu)₂* + isobutane), at about 10^3 s⁻¹, or at about 10^4 s⁻¹ if the whole molecule, which fills most sites but leaves within a second, is used up at once. On Si₃N₄ that uptake is an empty site's, but most sites hold the whole molecule, and so react at about 10^1 s⁻¹. On Si₃N₄ that reaction may have an easier way than the one that is given, so the rate may be too low. Its calculated uptake is left undecided between the two by r²SCAN+rVV10 and rev-vdW-DF2, but within tenfold on the two by optB88-vdW. It's over 1 s⁻¹ on both by all 3 methods."}}, "run_times": {"about": "Measured hours of all the calculations that this pair draws on, most of which other records share. A card is a GPU.", "programs": ["dft", "dft", "PET-MAD-S 1.6.0", "dft-python", "simple-dftd3 1.7"], "r²SCAN+rVV10": {"core_hours": 2035.08}, "rev-vdW-DF2": {"core_hours": 159.88}, "optB88-vdW": {"core_hours": 142.68}, "HSE06-D3(BJ)": {"core_hours": 36.74, "card_hours": 0.02}, "ωB97M-V": {"core_hours": 74.15, "card_hours": 0.07}, "searches, and other runs": {"core_hours": 465.75, "card_hours": 0.18}}}